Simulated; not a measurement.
{"step": "AlH2Cl* → AlH2* + Cl*", "face": "W(110)", "about": "Part of a network of reactions for the thermal atomic layer deposition of W on itself. The slab was cut from the crystal at rev-vdW-DF2's lattice (a = 3.172 Å), and is 6.7 Å thick, with its lowest 50% of atoms held. In rev-vdW-DF2's tests of this slab with Cl, CO and an adatom, a finer k-mesh than the energies' moved an energy of adsorption by up to 0.04 eV (2.1%), a wider cell (where the site was the same) by 0.010 eV (0.5%), and more held layers by 0.02 eV (0.8%), where the percentages are of those energies' mean size.", "method": "Plane-wave PAW DFT in our DFT code. rev-vdW-DF2 made the structures and vibrations, from starts that learned potentials proposed, and r²SCAN+rVV10, optB88-vdW and RPBE are single points on those structures. optB88-vdW is close kin to rev-vdW-DF2, so their agreement shows little, and RPBE has no dispersion, so it binds large fragments too weakly. A star marks what is adsorbed. Each fragment is alone in its cell on a clean face, where a film that grows is crowded and rough. Energies are electronic, with no zero-point energy unless they say so. The slab is W64, with its lowest 32 atoms held, in a cell of 1.14 nm² by 25 Å, with a dipole correction. Its k-mesh is 3×3 for structures and 3×3 for energies, which are extrapolated from a Gaussian smearing of 0.2 eV. Each energy had a search for lower electronic states. rev-vdW-DF2's also tested for a magnet, and the other methods have spin only where it found one. Wavenumbers are with the slab held still, so by the reduced mass the stretch of a bond to one of its atoms is too low, by up to about half where that atom is much the lighter. Reactants and products are each at their lowest found, and apart, from runs that aren't among those timed here. Free molecules and solids were relaxed in rev-vdW-DF2 too, in cells and meshes of their own, and each method has one cutoff for them and the slab. Atoms count as bonded within 1.22 times the sum of their covalent radii plus 0.1 Å, and hollows of different stacking aren't told apart.", "search": "The learned potential PET-MAD began 18 scans and 40 guesses with the bonds half made, and refined the lowest, which it also tried at 24 other places. Another learned potential climbed from 32 copies of the lowest tops. A second search began from a low pose of AlH2Cl* that DFT had relaxed, and DFT also tried pulling that apart. DFT tried 3 of the lowest paths, and a lower one may exist. Moves between sites and conformers are taken to be faster than the step. One calculator jumped between all these structures, which is the likely cause of any warning on its trajectory's energy.", "known_errors": ["Against 15 barriers of small molecules on Ru, Rh, Ir and NiAl, derived from measurements (three are those of functionals that match molecular beams, one of them RPBE), the mean absolute error was 0.41 eV (46% of the mean size) in rev-vdW-DF2, 0.50 (55%) in r²SCAN+rVV10, 0.35 (39%) in optB88-vdW and 0.16 (18%) in RPBE. On average rev-vdW-DF2 put the 7 from the gas 0.56 eV (77%) too low, the 5 splittings on the surface 0.29 eV (31%) too low and the 3 recombinations 0.28 eV (22%) too high. In rev-vdW-DF2, 29 differences between them of over 0.2 eV (0.87 on average) were 58% off, and 86% had the right sign. So rev-vdW-DF2 missed our pass mark (0.2 eV and 25%, with differences under 50% off and 85% right in sign). RPBE met it. Trends between faces are barely tested. No measured case had a halogen, a precursor or a large ligand, or was on Mo or a silicide.", "In all 26 whole reactions that were checked against tabulated enthalpies (of metal halides, carbonyls and RuO₄), all four methods put the way from the gaseous precursor to the film too far uphill, by a mean 1.6 to 1.9 eV a molecule (47% to 57% of the mean size). Their spread doesn't show this error, and how it's shared among the steps is unknown.", "A random 162 steps were searched again on PET-MAD alone, about three times as hard and from another seed. In rev-vdW-DF2 its top was over 0.1 eV lower (about 14% of a typical barrier) in 24, and that much higher in 11. Only 10 of the lower ones were converged saddles that lead to the products, and those were at most 0.5 eV lower.", "As a test of the program alone, VASP made r²SCAN+rVV10 single points on the same structures for 1099 steps of smaller fragments without spin. Its barriers differed from our DFT code's by a mean 0.004 eV (0.6% of their mean size), and by at most 0.03."], "outcome": "The top is a saddle that was converged on DFT's forces, with a negative curvature along its mode. DFT relaxations from its two sides gave the structures before and after it. Those could stop at 0.05 eV/Å, so either may be a shelf and no true minimum.", "top_above_the_reactants_eV": {"rev-vdW-DF2": 0.65, "r²SCAN+rVV10": 0.78, "optB88-vdW": 0.7, "RPBE": 1.02, "range": "0.37 eV, 47% of their mean size (0.13 eV without RPBE)"}, "top_above_the_free_molecule_eV": {"rev-vdW-DF2": -2.73, "r²SCAN+rVV10": -3.08, "optB88-vdW": -2.55, "RPBE": -1.87, "range": "1.21 eV, 47% of their mean size (0.53 eV without RPBE)", "signs": "agree"}, "reaction_energy_eV": {"rev-vdW-DF2": 0.02, "r²SCAN+rVV10": 0.04, "optB88-vdW": 0.06, "RPBE": 0.33, "range": "0.31 eV, 276% of their mean size (0.04 eV without RPBE)", "signs": "too near zero to tell"}, "rates": {"about": "By transition-state theory, at kT/h over the highest in free energy of the top and the two sides, with no tunnelling, diffusion or count of equivalent paths. Where two fragments meet, a constant is per site, and is to be multiplied by both coverages. The adsorbate's atoms vibrate harmonically on a rigid slab, with imaginary modes and those under 50 cm⁻¹ raised to that, which understates the entropy of what is loosely bound.", "°C": [200, 300, 400], "forward": {"rev-vdW-DF2_zero_point_change_to_the_top_eV": -0.04, "rev-vdW-DF2_prefactor_over_the_top_at_300_°C_per_s": "2.1e+12", "log10_rate_constant_per_s": {"rev-vdW-DF2": [5.8, 7.0, 7.8], "r²SCAN+rVV10": [4.4, 5.8, 6.8], "optB88-vdW": [5.2, 6.5, 7.4], "RPBE": [1.9, 3.7, 5.0], "range": [3.9, 3.3, 2.8], "range_without_RPBE": [1.4, 1.2, 1.0]}}, "backward": {"rev-vdW-DF2_zero_point_change_to_the_top_eV": -0.03, "rev-vdW-DF2_prefactor_over_the_top_at_300_°C_per_s": "3.8e+12", "log10_rate_constant_per_s": {"rev-vdW-DF2": [6.2, 7.4, 8.1], "r²SCAN+rVV10": [5.0, 6.3, 7.3], "optB88-vdW": [6.1, 7.2, 8.0], "RPBE": [5.6, 6.8, 7.7], "range": [1.2, 1.1, 0.8], "range_without_RPBE": [1.2, 1.1, 0.8]}}, "from_the_gas": {"about": "Of an ideal gas that is trapped at every collision, and then either leaves or takes this step, on 15 sites a nm².", "collisions_per_site_and_s_at_10_Pa": [10000.0, 9100.0, 8400.0], "log10_chance_per_collision": {"rev-vdW-DF2": [0.0, 0.0, 0.0], "r²SCAN+rVV10": [0.0, 0.0, 0.0], "optB88-vdW": [0.0, 0.0, 0.0], "RPBE": [0.0, 0.0, 0.0], "range": [0.0, 0.0, 0.0], "range_without_RPBE": [0.0, 0.0, 0.0]}}}, "in_rev-vdW-DF2": {"apart": {"AlH2Cl*": "Al to 3 W; H to 1 W (×2)", "AlH2*": "Al to 4 W; H to 1 W", "Cl*": "Cl to 3 W"}, "along_the_path": {"before": {"eV_against_the_top_on_the_structures_mesh": -0.3, "parting_Al1–Cl2_Å": 2.23, "bonded": "Al to 4 W; Cl to 1 W; H to 1 W (×2)"}, "top": {"eV_against_the_top_on_the_structures_mesh": 0.0, "parting_Al1–Cl2_Å": 3.02, "bonded": "Al to 4 W; Cl to 1 W; H to 1 W (×2)"}, "after": {"eV_against_the_top_on_the_structures_mesh": -0.45, "parting_Al1–Cl2_Å": 4.3, "bonded": "Al to 3 W; Cl to 3 W; H to 1 W (×2)"}}, "at_the_top": {"bonds_to_the_slab_Å": {"Al1–W(s)": [2.6, 2.6, 2.88, 3.13], "Cl2–W(s)": [2.44], "H3–W(s)": [1.84], "H4–W(s)": [1.84]}, "own_bonds_Å": {"Al1–H3": 1.84, "Al1–H4": 1.83}, "bader_charge_e": -0.51, "bader_charges_e": {"Al1": 1.23, "Cl2": -0.61, "H3": -0.56, "H4": -0.57}, "work_function_eV": {"clean": 5.02, "with_it": 4.82}, "d_band_centre_of_the_bonded_atoms_when_clean_eV": 0.0, "largest_move_of_a_slab_atom_Å": 0.07, "wavenumbers_cm-1": "128i 62 92 209 252 259 376 399 831 869 1447 1469", "structure_Å": "Al1 0.00 0.00 2.05; Cl2 -2.45 1.72 2.41; H3 0.40 1.78 1.80; H4 -1.53 -0.98 1.81; W(s) -1.08 -1.24 0.04; W(s) -1.96 1.39 0.04; W(s) 1.70 -1.20 0.05; W(s) 0.81 1.43 0.04"}}, "notes": ["No barrier was sought between the gas and its adsorbed state."], "run_times": ["a search for a fragment's poses with the learned potential PET-MAD (68 atoms): 119 s on 16 vCPUs (AMD EPYC).", "a search for a step's saddles with the learned potential PET-MAD, 2 runs (68 atoms): 753 to 940 s each on 16 vCPUs (AMD EPYC, Intel Xeon).", "rev-vdW-DF2 search for a saddle and its ends in our DFT code, with the learned potential PET-MAD choosing the steps, 4 runs (68 atoms): 611 to 2,290 s each on 16 vCPUs (AMD EPYC, Intel Xeon).", "rev-vdW-DF2 relaxation of a slab in our DFT code (64 atoms): 78 s on 16 vCPUs (Intel Xeon).", "rev-vdW-DF2 single point on a slab in our DFT code, with a search for lower electronic states, 3 runs (64 to 68 atoms): 122 to 322 s each on 16 vCPUs (AMD EPYC, Intel Xeon).", "r²SCAN+rVV10 single point on a slab in our DFT code, with a search for lower electronic states, 2 runs (64 to 68 atoms): 151 to 376 s each on 16 vCPUs (AMD EPYC, Intel Xeon).", "optB88-vdW single point on a slab in our DFT code, with a search for lower electronic states, 2 runs (64 to 68 atoms): 45 to 113 s each on 16 vCPUs (AMD EPYC, Intel Xeon).", "RPBE single point on a slab in our DFT code, with a search for lower electronic states, 2 runs (64 to 68 atoms): 29 to 100 s each on 16 vCPUs (AMD EPYC).", "searches for saddles and their ends with a learned potential, and not DFT (68 atoms): 18 s on one shared H100.", "rev-vdW-DF2 force constants of an adsorbate by finite differences in our DFT code (68 atoms): 562 s on 16 vCPUs (AMD EPYC)."]}